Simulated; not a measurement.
{"property": "how strain changes a hop's barrier", "host": "SiGe ordered as zinc blende", "formula": "SiGe", "defect": "an interstitial P", "symbol": "P_i", "method": "Plane-wave PAW DFT, in a supercell of 256 sites with one k-point away from Γ, Gaussian smearing of 0.01 eV and no symmetry, at 0 K and without vibrations, dispersion or spin–orbit coupling. The starts are the lowest form and the highest saddle of the lowest path for long-range travel that a search with elastic bands had found in r²SCAN, without strain and with an older build. r²SCAN relaxed the atoms to 0.005 eV/Å without strain, and to 0.01 at each strain of the series. The saddle, to twice those forces, came from a minimum-mode search that tested its curvature and order once but not its ends, and was mostly followed by relaxations across that mode and our own Newton steps along it. HSE06, PBEsol and DD-r²SCAN each moved the atoms again, without strain. Each method has its own lattice and elastic constants, and its cutoff's middle is 450 eV in r²SCAN, 390 eV in HSE06, 390 eV in PBEsol and 450 eV in DD-r²SCAN. DD-r²SCAN is a dielectric-dependent global hybrid on r²SCAN, whose 7.7% of exact exchange is the inverse of r²SCAN's optical permittivity. Each relaxed cell was searched for lower electronic states. A strained one starts from the unstrained structure and magnetic order, so another form may come lower under strain. Dipoles come from the stress less the perfect supercell's, averaged over the defect's own symmetry. Charged formation energies have Kumagai and Oba's correction, with r²SCAN's static permittivity and its slope in the strain. Their dipoles take the band edge's own slope, in place of the program's estimated offset. A barrier is a plain difference of energies.", "known_error": "This kind missed its check against measurements. The main methods missed five measured migration volumes, all small, by 93% of their mean size on average. Only one was in a host with a gap, germanium, where r²SCAN has the right sign but over twice the size. No saddle's anisotropy was checked. A migration volume can depend on the supercell's size, mostly in oxides and Ge. In r²SCAN a larger supercell changed 13 of 77 migration volumes by over 10% and 0.5 Å³, with a median of 19% among those. Ten of them were among the 32 in oxides, and two among the five in Ge.", "definitions": "Strain and stress are positive in tension. The conventional cell's a lies along x and its b in the plane of x and y, and tensors are listed as xx, yy, zz, yz, xz and xy. The elastic dipole is minus the formation energy's slope in the strain, with the atoms' chemical potentials fixed. The relaxation volume is that energy's slope in the pressure, where 1 Å³ is 6.24 meV/GPa. It's the crystal's change of volume at a fixed number of sites. An atom's listed neighbours are only its nearest, and may leave out bonds that are over about a tenth longer. A charged defect's values depend on where its electrons go, and have the Fermi level tied to the valence band's top unless they name the conduction band. Where a strain splits either edge, dipoles and slopes take its mean. The barrier is the saddle's energy over the lowest form's, which needn't lie beside it, and leaves out the defect's formation. The migration dipole is the saddle's less the mean over the lowest form's orientations, and a positive migration volume means that pressure raises the barrier. Under biaxial strain the crystal is a film on the named plane with a free face, and under uniaxial stress a bar along the named direction with free sides, both by linear elasticity. Slopes are for the printed orientation under each equivalent plane or direction. The series takes at each sign the one that lowers the energy most, as if the defect could turn, and does so for the form and the saddle separately, so it gives the easiest copy of this hop, which needn't be enough for long-range travel. The barrier's slopes hold only while a strain splits the lowest form's orientations by less than kT.", "notes": ["Another saddle on the path lay within 0.15 eV of this one, and could become the highest under strain.", "Another form lay within 0.15 eV of the lowest, and could fall below it under strain.", "This charge needn't be the stable one at a given Fermi level.", "PBEsol has no value for the lowest form, since an atom moved 0.83 Å from r²SCAN's structure."], "host_crystal": {"space_group": "F-43m", "a_b_c_Å": {"r²SCAN": [5.547, 5.547, 5.547], "HSE06": [5.551, 5.551, 5.551], "PBEsol": [5.54, 5.54, 5.54], "DD-r²SCAN": [5.539, 5.539, 5.539]}, "volume_per_atom_Å3": {"r²SCAN": 21.33, "HSE06": 21.38, "PBEsol": 21.25, "DD-r²SCAN": 21.24}, "bulk_modulus_GPa": {"r²SCAN": 84, "HSE06": 85, "PBEsol": 81, "DD-r²SCAN": 87}, "elastic_constants_in_r²SCAN_GPa": {"C11": 149, "C12": 52, "C44": 77}, "band_gap_eV": {"r²SCAN": 0.77, "HSE06": 1.1, "PBEsol": 0.46, "DD-r²SCAN": 1.08}, "gap_under_pressure_meV_per_GPa": {"r²SCAN": -17.5, "HSE06": -17.6, "PBEsol": -19.4, "DD-r²SCAN": -16.5}}, "lowest_form": {"charge": 1, "net_spin_μB": 0, "structure_in_r²SCAN": {"point_group_within_0.04_Å": "m", "in_words": "One P lies between the sites, with 1 Ge at 2.21 Å and 2 Si at 2.25 Å. One Ge has 1 P at 2.21 Å and 2 Si at 2.32 Å, and lies 0.85 Å from a site of Ge, which in the perfect crystal has 4 neighbours at a mean 2.40 Å. The host's other largest moves are Si by 0.42 Å.", "nearest_atoms_Å": ["Ge -1.04 -0.26 -0.26", "P 1.04 0.26 0.26", "Si 1.46 1.15 -1.76", "Si 1.46 -1.76 1.15", "Si -1.78 -1.81 -1.81", "Si -1.94 1.25 1.25"]}, "Bader_charges_and_volumes_in_r²SCAN": "P -1.26 e and 23.8 Å³; Ge -0.30 e and 23.5 Å³; the perfect host's Ge -0.35 e and 23.4 Å³; the perfect host's Si +0.35 e and 19.2 Å³", "elastic_dipole_eV": {"r²SCAN": [19.2, 8.6, 8.6, 1.9, -0.8, -0.8], "HSE06": [18.8, 8.3, 8.3, 1.8, -0.8, -0.8], "DD-r²SCAN": [19.6, 8.7, 8.7, 1.9, -0.8, -0.8]}, "relaxation_volume_Å3": {"r²SCAN": 23.1, "HSE06": 22.1, "DD-r²SCAN": 22.8}, "relaxation_volume_with_the_Fermi_level_at_the_conduction_band_Å3": {"r²SCAN": 20.3, "HSE06": 19.3, "DD-r²SCAN": 20.2}}, "saddle": {"charge": 1, "net_spin_μB": 0, "structure_in_r²SCAN": {"point_group_within_0.04_Å": "1", "in_words": "One P lies between the sites, with 2 Si at 2.24 to 2.33 Å, 1 Ge at 2.32 Å and 1 Si at 2.58 Å. One Ge lies between the sites, with 1 P at 2.32 Å, 1 Si at 2.34 Å, 1 Si at 2.52 Å and 1 Si at 2.67 Å. A site of Ge, which in the perfect crystal has 4 neighbours at a mean 2.40 Å, is empty, with 4 Si at 2.46 to 2.76 Å from its middle. The host's other largest moves are Si by 0.36 Å.", "nearest_atoms_Å": ["Ge -0.80 0.21 -0.88", "P 0.75 0.12 0.84", "Si 1.54 -1.82 1.63", "Si -1.24 1.07 1.61", "Si -1.59 -1.89 -1.54", "Si 1.46 1.21 -1.39"]}, "Bader_charges_and_volumes_in_r²SCAN": "P -1.23 e and 24.6 Å³; Ge -0.05 e and 20.2 Å³", "elastic_dipole_eV": {"r²SCAN": [8.1, 9.5, 13.4, -1.5, 7.4, 5.5], "HSE06": [7.6, 9.1, 13.4, -2.0, 7.0, 5.6], "PBEsol": [6.3, 8.3, 11.7, -2.5, 6.2, 5.4], "DD-r²SCAN": [8.3, 9.6, 13.7, -1.5, 7.6, 5.6]}, "relaxation_volume_Å3": {"r²SCAN": 19.6, "HSE06": 18.9, "PBEsol": 17.4, "DD-r²SCAN": 19.4}, "relaxation_volume_with_the_Fermi_level_at_the_conduction_band_Å3": {"r²SCAN": 16.8, "HSE06": 16.1, "PBEsol": 14.3, "DD-r²SCAN": 16.8}}, "hop": {"largest_moves_between_its_ends": "Ge by (-1.1, 0.6, -0.2) Å", "barrier_eV": {"r²SCAN": 0.47, "HSE06": 0.48, "DD-r²SCAN": 0.5}, "migration_dipole_eV": {"r²SCAN": [-4.0, -2.7, 1.3, -1.5, 7.4, 5.5], "HSE06": [-4.2, -2.7, 1.6, -2.0, 7.0, 5.6], "DD-r²SCAN": [-4.1, -2.8, 1.3, -1.5, 7.6, 5.6]}, "migration_volume_Å3": {"r²SCAN": -3.5, "HSE06": -3.3, "DD-r²SCAN": -3.4}, "slopes_of_the_barrier": {"meV_per_%_of_biaxial_strain": {"(0 0 1)": {"r²SCAN": 76, "HSE06": 80, "DD-r²SCAN": 78}, "(0 1 0)": {"r²SCAN": 9, "HSE06": 7, "DD-r²SCAN": 8}, "(1 0 0)": {"r²SCAN": -14, "HSE06": -19, "DD-r²SCAN": -14}}, "meV_per_%_of_strain_under_uniaxial_stress": {"[1 1 0]": {"r²SCAN": -20, "HSE06": -19, "DD-r²SCAN": -21}, "[1 -1 0]": {"r²SCAN": 94, "HSE06": 96, "DD-r²SCAN": 96}, "[1 0 -1]": {"r²SCAN": 81, "HSE06": 76, "DD-r²SCAN": 82}, "[0 1 1]": {"r²SCAN": 9, "HSE06": 11, "DD-r²SCAN": 9}, "[0 1 -1]": {"r²SCAN": -22, "HSE06": -30, "DD-r²SCAN": -22}, "[1 0 1]": {"r²SCAN": -73, "HSE06": -70, "DD-r²SCAN": -75}}}, "classical_rates_with_an_assumed_prefactor_of_1e13_per_s": {"at_400_°C": {"log10_of_hops_per_s": {"r²SCAN": 9.5, "HSE06": 9.4, "DD-r²SCAN": 9.3}, "factor_at_1_GPa_of_pressure": {"r²SCAN": 1.4, "HSE06": 1.4, "DD-r²SCAN": 1.4}, "range_of_the_methods_in_decades": 0.2}, "at_1000_°C": {"log10_of_hops_per_s": {"r²SCAN": 11.1, "HSE06": 11.1, "DD-r²SCAN": 11.0}, "factor_at_1_GPa_of_pressure": {"r²SCAN": 1.2, "HSE06": 1.2, "DD-r²SCAN": 1.2}, "range_of_the_methods_in_decades": 0.1}}}, "agreement_of_the_methods": "Each of the defect's volumes and slopes has 3 to 4 methods. Of the 14 that aren't close to zero, they agree on every sign, and their range is a median 8% of the largest size.", "series_in_r²SCAN": {"hydrostatic_pressure": {"volume_change_%": [-1.5, 0.0, 1.5], "pressure_GPa": [1.31, 0.0, -1.22], "lowest_form": {"mean_distance_from_P_to_its_1_nearest_Ge_Å": [2.21, 2.213, 2.215]}, "saddle": {"mean_distance_from_P_to_its_2_nearest_Si_Å": [2.275, 2.285, 2.293]}, "barrier_eV": [0.44, 0.468, 0.494]}, "biaxial_strain_on_(0 0 1)_unless_another_is_named": {"strain_%": [-2.0, -1.0, 0.0, 1.0, 2.0], "stress_GPa": [-3.53, -1.7, 0.0, 1.59, 3.07], "volume_change_per_unit_strain": 1.3, "lowest_form": {"plane": ["(1 0 0)", "(1 0 0)", null, "(0 0 1)", "(0 0 1)"], "mean_distance_from_P_to_its_1_nearest_Ge_Å": [2.205, 2.209, 2.213, 2.215, 2.216]}, "saddle": {"plane": ["(0 0 1)", "(0 0 1)", null, "(1 0 0)", "(1 0 0)"], "mean_distance_from_P_to_its_2_nearest_Si_Å": [2.27, 2.277, 2.285, 2.295, 2.304]}, "barrier_eV": [0.571, 0.514, 0.468, 0.526, 0.607]}, "uniaxial_stress_along_[1 1 0]_unless_another_is_named": {"strain_%": [-1.0, 0.0, 1.0], "stress_GPa": [-1.63, 0.0, 1.55], "volume_change_per_unit_strain": 0.63, "lowest_form": {"direction": ["[0 1 -1]", null, "[1 -1 0]"], "mean_distance_from_P_to_its_1_nearest_Ge_Å": [2.211, 2.213, 2.212]}, "saddle": {"direction": ["[1 -1 0]", null, "[1 0 1]"], "mean_distance_from_P_to_its_2_nearest_Si_Å": [2.273, 2.285, 2.286]}, "barrier_eV": [0.449, 0.468, 0.445]}}, "run_times": ["r²SCAN relaxation and search for lower states of the perfect supercell, in the DFT code (256 atoms): 131 s on 32 vCPUs (AMD EPYC).", "r²SCAN relaxation and search for lower states, in the DFT code (257 atoms): 259 s on 32 vCPUs (AMD EPYC).", "r²SCAN relaxations and searches for lower states under strain of the perfect supercell, in the DFT code, 6 runs (256 atoms): 213 to 484 s each on 32 vCPUs (AMD EPYC).", "r²SCAN relaxations and searches for lower states under strain, in the DFT code (257 atoms): 2,092 s on 32 vCPUs (AMD EPYC).", "r²SCAN saddle search and search for lower states, in the DFT code (257 atoms): 1,614 s on 32 vCPUs (AMD EPYC).", "r²SCAN saddle searches and searches for lower states under strain, in the DFT code (257 atoms): 3,976 s on 32 vCPUs (AMD EPYC).", "HSE06 relaxation and search for lower states of the perfect supercell, in the DFT code (256 atoms): 55 s on one H200.", "HSE06 relaxation and search for lower states, in the DFT code (257 atoms): 66 s on one H200.", "HSE06 saddle search and search for lower states, in the DFT code (257 atoms): 102 s on one H200.", "PBEsol relaxation and search for lower states of the perfect supercell, in the DFT code (256 atoms): 169 s on 16 vCPUs (AMD EPYC).", "PBEsol relaxation and search for lower states, in the DFT code (257 atoms): 367 s on 16 vCPUs (AMD EPYC).", "PBEsol saddle search and search for lower states, in the DFT code (257 atoms): 487 s on 16 vCPUs (AMD EPYC).", "DD-r²SCAN relaxation and search for lower states of the perfect supercell, in the DFT code (256 atoms): 74 s on one H200.", "DD-r²SCAN relaxation and search for lower states, in the DFT code (257 atoms): 73 s on one H200.", "DD-r²SCAN saddle search and search for lower states, in the DFT code (257 atoms): 87 s on one H200."]}